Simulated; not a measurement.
{"series": "Responses to fields and strains: Hf0.5Zr0.5O2 with 2 X on cation sites and 2 P on cation sites, in a cell of 32 formula units, stress-free", "what_changes": "the element X", "about": "These values are gathered from the members' own records, and the series may have further members that aren't given here. A pair of members is compared in the methods that have both. The methods disagree on it if two put it in opposite orders, each by more than any stated margin, and it's otherwise too close to tell if one is within that margin. Signs are counted likewise. A percentage is null where the mean size is within the margin. Agreement between methods doesn't show that they're right.", "quantities": [{"quantity": "the polar phase's mean static permittivity", "methods_and_checks": ["DFT, for one domain at 0 K, from structures that the learned potential PET-MAD proposed. Each functional has its own relaxations. Against measurements, the static permittivity of stress-free cells in r²SCAN+rVV10 had errors of −31 to +145% (8 values) in HfO2 and its alloys and −11 to +27% (6 values) in ZrO2 and its alloys."], "members": [{"member": "Al", "r²SCAN+rVV10": 24.2, "r²SCAN": 26.5, "PBEsol": 25.1, "LDA": 23.2, "HSE06": 24.1}, {"member": "Ga", "r²SCAN+rVV10": 24.0, "r²SCAN": 26.1, "PBEsol": 25.2, "LDA": 23.3, "HSE06": 23.5}, {"member": "Sc", "note": "Its own record lists a doubt. The polar phase's ions don't respond linearly to strains of ±0.5% in r²SCAN+rVV10, so its linear values may hold only for much smaller ones.", "r²SCAN+rVV10": 24.4, "PBEsol": 25.0, "LDA": 23.4, "HSE06": 29.9}, {"member": "Y", "r²SCAN+rVV10": 23.2, "r²SCAN": 24.3, "PBEsol": 24.5, "LDA": 23.3, "HSE06": 25.4}, {"member": "La", "note": "In every method the polar cell lies 29 to 32% of the way from the pure phase to the tetragonal phase, so its piezoelectric constants can be far from an undistorted one's. Of two searches for the stress-free polar phase, before any neutral vacancy was added, the less distorted cell was kept, which lay 28% of the way to another phase or variant. The other, at 31%, was 32 meV per formula unit lower in r²SCAN+rVV10. The polar phase's ions don't respond linearly to fields of ±1 MV/cm in r²SCAN+rVV10, so its linear values may hold only for much smaller ones.", "r²SCAN+rVV10": 38.5, "r²SCAN": 35.7, "PBEsol": 36.5, "LDA": 36.5, "HSE06": 36.4}], "agreement": {"margin": 0.4, "all methods": {"on_each_member's_sign": {"agree": 5, "disagree": 0}, "on_each_pair's_order": {"agree": 4, "disagree": 2, "too_close_to_tell": 4}}, "PBEsol against r²SCAN+rVV10": {"on_each_member's_sign": {"agree": 5, "disagree": 0}, "on_each_pair's_order": {"agree": 7, "disagree": 0, "too_close_to_tell": 3}, "mean_difference": 0.4, "mean_absolute_difference_as_percent_of_the_mean_size": 4.5, "mean_absolute_difference_in_changes_between_members_as_percent_of_their_mean_size": 23.2}, "LDA against r²SCAN+rVV10": {"on_each_member's_sign": {"agree": 5, "disagree": 0}, "on_each_pair's_order": {"agree": 4, "disagree": 0, "too_close_to_tell": 6}, "mean_difference": -0.92, "mean_absolute_difference_as_percent_of_the_mean_size": 3.6, "mean_absolute_difference_in_changes_between_members_as_percent_of_their_mean_size": 14.5}, "HSE06 against r²SCAN+rVV10": {"on_each_member's_sign": {"agree": 5, "disagree": 0}, "on_each_pair's_order": {"agree": 5, "disagree": 2, "too_close_to_tell": 3}, "mean_difference": 1.0, "mean_absolute_difference_as_percent_of_the_mean_size": 7.7, "mean_absolute_difference_in_changes_between_members_as_percent_of_their_mean_size": 57.7}, "r²SCAN against r²SCAN+rVV10": {"on_each_member's_sign": {"agree": 4, "disagree": 0}, "on_each_pair's_order": {"agree": 5, "disagree": 0, "too_close_to_tell": 1}, "mean_difference": 0.675, "mean_absolute_difference_as_percent_of_the_mean_size": 7.6, "mean_absolute_difference_in_changes_between_members_as_percent_of_their_mean_size": 35.4}}}, {"quantity": "the polar phase's e33, in C/m²", "methods_and_checks": ["DFT, for one domain at 0 K, from structures that the learned potential PET-MAD proposed. Each functional has its own relaxations. Signs are for an axis along the polarisation, as counted from the fluorite structure. This quantity wasn't checked against measurements in HfO2 or ZrO2."], "members": [{"member": "Al", "r²SCAN+rVV10": -0.8, "r²SCAN": -1.35, "PBEsol": -0.58, "LDA": -0.79, "HSE06": -1.02}, {"member": "Ga", "r²SCAN+rVV10": -0.78, "r²SCAN": -1.27, "PBEsol": -0.58, "LDA": -0.78, "HSE06": -0.83}, {"member": "Sc", "note": "Its own record lists a doubt. The polar phase's ions don't respond linearly to strains of ±0.5% in r²SCAN+rVV10, so its linear values may hold only for much smaller ones.", "r²SCAN+rVV10": -0.55, "PBEsol": -0.46, "LDA": -0.7, "HSE06": -0.13}, {"member": "Y", "r²SCAN+rVV10": -0.79, "r²SCAN": -0.71, "PBEsol": -0.65, "LDA": -0.88, "HSE06": -1.08}, {"member": "La", "note": "In every method the polar cell lies 29 to 32% of the way from the pure phase to the tetragonal phase, so its piezoelectric constants can be far from an undistorted one's. Of two searches for the stress-free polar phase, before any neutral vacancy was added, the less distorted cell was kept, which lay 28% of the way to another phase or variant. The other, at 31%, was 32 meV per formula unit lower in r²SCAN+rVV10. The polar phase's ions don't respond linearly to fields of ±1 MV/cm in r²SCAN+rVV10, so its linear values may hold only for much smaller ones.", "r²SCAN+rVV10": -1.79, "r²SCAN": -0.34, "PBEsol": -1.51, "LDA": -2.12, "HSE06": 0.58}], "agreement": {"margin": 0.015, "all methods": {"on_each_member's_sign": {"agree": 4, "disagree": 1}, "on_each_pair's_order": {"agree": 3, "disagree": 6, "too_close_to_tell": 1}}, "PBEsol against r²SCAN+rVV10": {"on_each_member's_sign": {"agree": 5, "disagree": 0}, "on_each_pair's_order": {"agree": 7, "disagree": 0, "too_close_to_tell": 3}, "mean_difference": 0.186, "mean_absolute_difference_as_percent_of_the_mean_size": 19.7, "mean_absolute_difference_in_changes_between_members_as_percent_of_their_mean_size": 18.4}, "LDA against r²SCAN+rVV10": {"on_each_member's_sign": {"agree": 5, "disagree": 0}, "on_each_pair's_order": {"agree": 7, "disagree": 0, "too_close_to_tell": 3}, "mean_difference": -0.112, "mean_absolute_difference_as_percent_of_the_mean_size": 12.3, "mean_absolute_difference_in_changes_between_members_as_percent_of_their_mean_size": 33.2}, "HSE06 against r²SCAN+rVV10": {"on_each_member's_sign": {"agree": 4, "disagree": 1}, "on_each_pair's_order": {"agree": 4, "disagree": 4, "too_close_to_tell": 2}, "mean_difference": 0.446, "mean_absolute_difference_as_percent_of_the_mean_size": 71.1, "mean_absolute_difference_in_changes_between_members_as_percent_of_their_mean_size": 238.4}, "r²SCAN against r²SCAN+rVV10": {"on_each_member's_sign": {"agree": 4, "disagree": 0}, "on_each_pair's_order": {"agree": 1, "disagree": 3, "too_close_to_tell": 2}, "mean_difference": 0.122, "mean_absolute_difference_as_percent_of_the_mean_size": 61.8, "mean_absolute_difference_in_changes_between_members_as_percent_of_their_mean_size": 216.1}}}, {"quantity": "the polar phase's d33 with its plane clamped, in pm/V", "methods_and_checks": ["DFT, for one domain at 0 K, from structures that the learned potential PET-MAD proposed. Each functional has its own relaxations. Signs are for an axis along the polarisation, as counted from the fluorite structure. This quantity wasn't checked against measurements in HfO2 or ZrO2."], "members": [{"member": "Al", "note": "Its own record lists a doubt. The polar phase's softest strain has a modulus of 70 GPa in r²SCAN+rVV10, 46 GPa in r²SCAN, 67 GPa in PBEsol, 75 GPa in LDA and 48 GPa in HSE06, so the constants d that involve it are uncertain.", "r²SCAN+rVV10": -2.35, "r²SCAN": -4.24, "PBEsol": -1.79, "LDA": -2.34, "HSE06": -3.06}, {"member": "Ga", "r²SCAN+rVV10": -2.3, "r²SCAN": -4.15, "PBEsol": -1.8, "LDA": -2.32, "HSE06": -2.43}, {"member": "Sc", "note": "Its own record lists a doubt. The polar phase's softest strain has a modulus of 67 GPa in r²SCAN+rVV10, 65 GPa in PBEsol, 72 GPa in LDA and 43 GPa in HSE06, so the constants d that involve it are uncertain. The polar phase's ions don't respond linearly to strains of ±0.5% in r²SCAN+rVV10, so its linear values may hold only for much smaller ones.", "r²SCAN+rVV10": -1.37, "PBEsol": -1.18, "LDA": -1.82, "HSE06": 0.51}, {"member": "Y", "r²SCAN+rVV10": -2.3, "r²SCAN": -2.07, "PBEsol": -1.93, "LDA": -2.57, "HSE06": -3.52}, {"member": "La", "note": "In every method the polar cell lies 29 to 32% of the way from the pure phase to the tetragonal phase, so its piezoelectric constants can be far from an undistorted one's. Of two searches for the stress-free polar phase, before any neutral vacancy was added, the less distorted cell was kept, which lay 28% of the way to another phase or variant. The other, at 31%, was 32 meV per formula unit lower in r²SCAN+rVV10. The polar phase's softest strain has a modulus of 19 GPa in r²SCAN+rVV10, 23 GPa in r²SCAN, 12 GPa in PBEsol, 30 GPa in LDA and 10 GPa in HSE06, so the constants d that involve it are uncertain. The polar phase's ions don't respond linearly to fields of ±1 MV/cm in r²SCAN+rVV10, so its linear values may hold only for much smaller ones.", "r²SCAN+rVV10": -5.73, "r²SCAN": -1.44, "PBEsol": -6.38, "LDA": -5.91, "HSE06": 1.28}], "agreement": {"margin": 0.05, "all methods": {"on_each_member's_sign": {"agree": 3, "disagree": 2}, "on_each_pair's_order": {"agree": 3, "disagree": 6, "too_close_to_tell": 1}}, "PBEsol against r²SCAN+rVV10": {"on_each_member's_sign": {"agree": 5, "disagree": 0}, "on_each_pair's_order": {"agree": 7, "disagree": 0, "too_close_to_tell": 3}, "mean_difference": 0.194, "mean_absolute_difference_as_percent_of_the_mean_size": 16.2, "mean_absolute_difference_in_changes_between_members_as_percent_of_their_mean_size": 31.1}, "LDA against r²SCAN+rVV10": {"on_each_member's_sign": {"agree": 5, "disagree": 0}, "on_each_pair's_order": {"agree": 7, "disagree": 0, "too_close_to_tell": 3}, "mean_difference": -0.182, "mean_absolute_difference_as_percent_of_the_mean_size": 6.6, "mean_absolute_difference_in_changes_between_members_as_percent_of_their_mean_size": 13.3}, "HSE06 against r²SCAN+rVV10": {"on_each_member's_sign": {"agree": 3, "disagree": 2}, "on_each_pair's_order": {"agree": 3, "disagree": 4, "too_close_to_tell": 3}, "mean_difference": 1.37, "mean_absolute_difference_as_percent_of_the_mean_size": 77.9, "mean_absolute_difference_in_changes_between_members_as_percent_of_their_mean_size": 217.2}, "r²SCAN against r²SCAN+rVV10": {"on_each_member's_sign": {"agree": 4, "disagree": 0}, "on_each_pair's_order": {"agree": 0, "disagree": 3, "too_close_to_tell": 3}, "mean_difference": 0.195, "mean_absolute_difference_as_percent_of_the_mean_size": 65.1, "mean_absolute_difference_in_changes_between_members_as_percent_of_their_mean_size": 199.4}}}, {"quantity": "the tetragonal phase's mean static permittivity", "methods_and_checks": ["DFT, for one domain at 0 K, from structures that the learned potential PET-MAD proposed. Each functional has its own relaxations. Against measurements, the static permittivity of stress-free cells in r²SCAN+rVV10 had errors of −31 to +145% (8 values) in HfO2 and its alloys and −11 to +27% (6 values) in ZrO2 and its alloys."], "members": [{"member": "Al", "note": "In every method the tetragonal cell has distorted with the cell's own period, and only 46 to 54% of the Hf and Zr that could have eight bonds keep them. That can halve its permittivity.", "r²SCAN+rVV10": 28.3, "r²SCAN": 28.7, "PBEsol": 31.1, "LDA": 30.7, "HSE06": 28.1}, {"member": "Ga", "note": "In every method the tetragonal cell has distorted with the cell's own period, and only 43 to 50% of the Hf and Zr that could have eight bonds keep them. That can halve its permittivity.", "r²SCAN+rVV10": 29.1, "r²SCAN": 29.0, "PBEsol": 31.1, "HSE06": 28.1}, {"member": "Sc", "note": "In every method the tetragonal cell has distorted with the cell's own period, and only 43 to 61% of the Hf and Zr that could have eight bonds keep them. That can halve its permittivity. In r²SCAN+rVV10 the tetragonal cell would deform if it were wholly free, so its permittivity is only that of a held cell. The other methods weren't tested for that. The tetragonal phase's ions don't respond linearly to fields of ±1 MV/cm in r²SCAN+rVV10, so its linear values may hold only for much smaller ones.", "PBEsol": 32.3, "LDA": 39.0, "HSE06": 28.1}, {"member": "Y", "note": "In every method the tetragonal cell has distorted with the cell's own period, and only 50 to 57% of the Hf and Zr that could have eight bonds keep them. That can halve its permittivity. The tetragonal phase's ions don't respond linearly to fields of ±1 MV/cm in r²SCAN+rVV10, so its linear values may hold only for much smaller ones.", "r²SCAN+rVV10": 39.3, "r²SCAN": 35.8, "PBEsol": 36.3, "LDA": 34.8, "HSE06": 32.9}, {"member": "La", "note": "In every method the tetragonal cell has distorted with the cell's own period, and only 50 to 61% of the Hf and Zr that could have eight bonds keep them. That can halve its permittivity. In r²SCAN+rVV10 the tetragonal cell would deform if it were wholly free, so its permittivity is only that of a held cell. The other methods weren't tested for that.", "PBEsol": 47.9, "LDA": 41.1, "HSE06": 49.8}]}, {"quantity": "the monoclinic phase's mean static permittivity", "methods_and_checks": ["DFT, for one domain at 0 K, from structures that the learned potential PET-MAD proposed. Each functional has its own relaxations. Against measurements, the static permittivity of stress-free cells in r²SCAN+rVV10 had errors of −31 to +145% (8 values) in HfO2 and its alloys and −11 to +27% (6 values) in ZrO2 and its alloys."], "members": [{"member": "Al", "note": "Its own record lists a doubt. Of two searches for the stress-free monoclinic phase, before any neutral vacancy was added, the less distorted cell was kept, which lay 12% of the way to another phase or variant. The other, at 28%, was 8 meV per formula unit lower in r²SCAN+rVV10.", "r²SCAN+rVV10": 17.5, "r²SCAN": 17.9, "PBEsol": 18.3, "LDA": 17.3, "HSE06": 17.4}, {"member": "Ga", "r²SCAN+rVV10": 19.9, "r²SCAN": 20.2, "PBEsol": 19.9, "LDA": 18.6, "HSE06": 19.7}, {"member": "Sc", "r²SCAN+rVV10": 18.5, "r²SCAN": 19.1, "PBEsol": 19.4, "LDA": 18.2, "HSE06": 18.6}, {"member": "Y", "r²SCAN+rVV10": 18.0, "r²SCAN": 18.6, "PBEsol": 18.9, "LDA": 17.7, "HSE06": 18.1}, {"member": "La", "r²SCAN+rVV10": 19.5, "r²SCAN": 22.1, "PBEsol": 20.6, "LDA": 18.8, "HSE06": 18.7}], "agreement": {"margin": 0.2, "all methods": {"on_each_member's_sign": {"agree": 5, "disagree": 0}, "on_each_pair's_order": {"agree": 8, "disagree": 1, "too_close_to_tell": 1}}, "r²SCAN against r²SCAN+rVV10": {"on_each_member's_sign": {"agree": 5, "disagree": 0}, "on_each_pair's_order": {"agree": 9, "disagree": 1}, "mean_difference": 0.9, "mean_absolute_difference_as_percent_of_the_mean_size": 4.8, "mean_absolute_difference_in_changes_between_members_as_percent_of_their_mean_size": 76.2}, "PBEsol against r²SCAN+rVV10": {"on_each_member's_sign": {"agree": 5, "disagree": 0}, "on_each_pair's_order": {"agree": 9, "disagree": 1}, "mean_difference": 0.74, "mean_absolute_difference_as_percent_of_the_mean_size": 4.0, "mean_absolute_difference_in_changes_between_members_as_percent_of_their_mean_size": 36.5}, "LDA against r²SCAN+rVV10": {"on_each_member's_sign": {"agree": 5, "disagree": 0}, "on_each_pair's_order": {"agree": 9, "disagree": 0, "too_close_to_tell": 1}, "mean_difference": -0.56, "mean_absolute_difference_as_percent_of_the_mean_size": 3.0, "mean_absolute_difference_in_changes_between_members_as_percent_of_their_mean_size": 41.3}, "HSE06 against r²SCAN+rVV10": {"on_each_member's_sign": {"agree": 5, "disagree": 0}, "on_each_pair's_order": {"agree": 9, "disagree": 0, "too_close_to_tell": 1}, "mean_difference": -0.18, "mean_absolute_difference_as_percent_of_the_mean_size": 1.4, "mean_absolute_difference_in_changes_between_members_as_percent_of_their_mean_size": 33.3}}}]}